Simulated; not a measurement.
{"case": "Ga in place of Si at the interface of NiSi(212) on Si(001)", "method": "The results below are calculated by density functional theory, and not measured. Each follows the name of its functional. The learned potential PET-MAD relaxed 281 starting structures. From its lowest and displacements of the best, r²SCAN in our DFT code (PAW, 500 eV, Gaussian smearing of 0.1 eV) relaxed 31 to 0.02 eV/Å on a shifted 3×3 k-mesh, and gave the listed sites' values on 6×6. The slab has a dipole correction. Its two ends are held, at the distance that PET-MAD's relaxation or else the clean cell gave, unless r²SCAN's stress across it was over 0.3 GPa and so reset that. HSE06, also in our DFT code, ran on the whole cell at r²SCAN's structures. Its value is its difference from r²SCAN on 4×4, added to r²SCAN's. Taking that on 3×3 instead moves the energies and shifts that are given by up to 0.01 eV. For 4 of HSE06's sites our DFT code warned that a state with a gap or unpaired electrons might lie lower, which wasn't pursued. Band edges are the bulk crystal's in the same functional, placed in the cell by the potential at its atoms. For the lower density, only each region's lowest site, and any undistorted rival of a distorted one, were relaxed again by r²SCAN in a wider cell, with spin where they had it and values on 3×3. The meshes leave a change of under about 0.03 eV between the densities unresolved. A site has spin only where a moment is given. Nothing has spin–orbit coupling.", "check_against_measurements": "This method failed its check against measurements: r²SCAN missed 14 segregation and partition energies at silicides and germanides by 0.46 eV (root mean square), against 0.28 eV for guessing zero, though nearly all of those rest on one study each and about half weren't at equilibrium. Its shifts at the lowest site missed 22 measured changes in the effective barrier, mostly at unknown densities of dopant, by 0.26 eV, against 0.29 eV for guessing no change, and had the right sign for only 11 of the 15 that were 0.1 eV or more. No measurement tested the segregation energy from the semiconductor's interior, which site is lowest, the barriers themselves, or any value in HSE06 or at the lower density.", "numerical_checks": "In 24 cases at contacts, r²SCAN single points in VASP came within 0.08 eV of our DFT code's for one segregation energy each and any shift, and a finer k-mesh moved those by up to 0.04 eV. A longer search found no lower site for that energy but for a form of Se in Si that only a dense sheet can take. A slab thinner by a fifth moved four dopants' energies at one contact by up to 0.07 eV from the semiconductor's interior and 0.13 eV from the metal's.", "limits": "This is one ordered interface at 0 K, with one dopant atom in each cell. It has no steps, dislocations, vacancies, clusters or second phases, which can dominate a real sample, and nothing tests whether so much of the dopant would dissolve.", "interface": "Calculated figures here are r²SCAN's, unless another method is named. NiSi (MnP type, space group Pnma, with a = 5.11, b = 3.35 and c = 5.57 Å before straining) is laid with its (212) face on Si(001), and its [−1 0 1] direction along the semiconductor's [1 −1 0]. The semiconductor has r²SCAN's own lattice, and the contact is strained to fit it, by +2.0% along that direction and +0.2% across it, with a shear strain of 2.2%. That leaves it under a mean tension of 3.0 GPa, which a relaxed film lacks. That stress lowers a dopant's energy inside the contact by about 0.09 eV for each 5 Å³ that it adds, and does the opposite for one that shrinks the crystal. This orientation was picked because it fits a small cell, and needn't be the one in which a real film grows. The Si ends in a plane of 3 Si (a whole one has 4), with 1 bond between those atoms. The next plane has 1 Ni, and the one over it 4 Ni and 4 Si. At the interface, 1 Ni lies off the contact's own sites, and is counted with it. The bonds from the semiconductor to the contact, up to 1.2 times the sum of the covalent radii, are 10 Si–Ni of 2.25 to 2.44 Å and 2 Si–Si of 2.50 to 2.63 Å. The slab has 29 Å of the semiconductor under 17 Å of the contact. The contact's far face is held on the strained crystal's sites, and is bare. Hydrogen closes every bond of the semiconductor's far face. The learned potential PET-MAD searched over where each crystal ends and how the two lie, with single atoms of Ni and Si added or removed, and r²SCAN relaxed 10 of its lowest structures. The lowest of those was taken. Short anneals with that potential then found no lower arrangement of the same atoms. The search may have missed a lower structure, and kept only abrupt ones, so any mixing or further reaction of the two crystals is left out. The structure wasn't compared with a measured one.", "definitions": "The segregation energy is that of the cell with Ga on the lowest site found at the interface, less that with it on the lowest found in one side's interior, both in place of Si. It is negative where the dopant prefers the interface, which reaches from about 3.4 Å under the boundary to 3.8 Å over it. The boundary is the height at which Si, below, meets NiSi. The energies in sites count from that lowest site at the interface. Every cell is neutral and has one dopant, so in an interior too the dopants form a sheet. Its carriers can pass to the other side, 1 to 2 nm away, so that reference isn't a bulk crystal's at a set Fermi level. The shift is the doped cell's barrier for electrons less the clean cell's, from the electrostatic potential at the deep atoms of each side, so that it includes any band bending in the first 1 to 2 nm. The barrier for holes changes by as much the other way. A barrier lies between the Fermi level and a band edge of bulk Si, and is negative where the Fermi level is in that band. Ga was also tried in place of Ni or as an interstitial, with DFT only where the potential put that near the lowest. Sites that replace different atoms are compared at the chemical potentials that the crystals Si and NiSi set.", "warnings": ["In r²SCAN the fit leaves NiSi under a mean tension of 3.0 GPa, which can move a misfitting dopant's energy there by tenths of an eV from a relaxed film's.", "Some of these results are doubtful; see the notes after them."], "dopant_density_in_1e14_per_cm2": 1.69, "segregation_energy_eV": {"from the interior of Si": {"r2SCAN": -0.9, "HSE06": -1.21}, "from the interior of NiSi": {"r2SCAN": -0.25, "HSE06": -0.26}}, "electron_barrier_shift_eV": {"r2SCAN": 0.0, "HSE06": 0.01}, "lowest_site_at_the_interface": {"relaxed_in": "r2SCAN", "place": "the second atomic layer of NiSi", "sort": "in place of Si", "height_over_the_boundary_A": 0.8, "neighbours": "4 Ni at 2.26 to 2.63 Å", "replaces_atom": 102}, "partition_energy_eV": {"inside NiSi less inside Si": {"r2SCAN": -0.65, "HSE06": -0.94}}, "barriers_eV": {"r2SCAN": {"clean": {"for electrons": 0.57, "for holes": 0.21}, "doped": {"for electrons": 0.57, "for holes": 0.21}}, "HSE06": {"clean": {"for electrons": 0.75, "for holes": 0.4}, "doped": {"for electrons": 0.76, "for holes": 0.39}}}, "at_a_lower_density_in_r2SCAN": {"dopant_density_in_1e14_per_cm2": 0.56, "segregation_energy_eV": {"from the interior of Si": -0.87, "from the interior of NiSi": -0.24}, "electron_barrier_shift_eV": 0.01, "neighbours_at_the_interface": "4 Ni at 2.26 to 2.61 Å"}, "sites": [{"relaxed_in": "r2SCAN", "place": "the interior of Si", "sort": "in place of Si", "height_over_the_boundary_A": -13.6, "neighbours": "4 Si at 2.38 to 2.39 Å", "replaces_atom": 44, "counts_as_the_interface": false, "energy_eV": {"r2SCAN": 0.9, "HSE06": 1.21}, "raises_the_upper_ends_levels_against_the_lowers_by_eV": {"r2SCAN": -0.23}}, {"relaxed_in": "r2SCAN", "place": "the seventh atomic layer of Si", "sort": "in place of Si", "height_over_the_boundary_A": -8.2, "neighbours": "4 Si at 2.38 to 2.39 Å", "replaces_atom": 48, "counts_as_the_interface": false, "energy_eV": {"r2SCAN": 0.87}, "raises_the_upper_ends_levels_against_the_lowers_by_eV": {"r2SCAN": -0.19}}, {"relaxed_in": "r2SCAN", "place": "the third atomic layer of Si", "sort": "in place of Si", "height_over_the_boundary_A": -2.5, "neighbours": "4 Si at 2.41 to 2.44 Å", "replaces_atom": 79, "counts_as_the_interface": true, "energy_eV": {"r2SCAN": 0.46, "HSE06": 0.61}, "electron_barrier_shift_eV": {"r2SCAN": 0.22, "HSE06": 0.39}}, {"relaxed_in": "r2SCAN", "place": "the first atomic layer of Si", "sort": "in place of Si", "height_over_the_boundary_A": 0.2, "neighbours": "2 Ni at 2.33 to 2.43 Å and 1 Si at 2.37 Å", "replaces_atom": 95, "moved_off_that_site_A": 0.5, "counts_as_the_interface": true, "energy_eV": {"r2SCAN": 0.01}, "electron_barrier_shift_eV": {"r2SCAN": -0.02}}, {"relaxed_in": "r2SCAN", "place": "the second atomic layer of NiSi", "sort": "in place of Si", "height_over_the_boundary_A": 0.8, "neighbours": "4 Ni at 2.26 to 2.63 Å", "replaces_atom": 102, "counts_as_the_interface": true, "energy_eV": {"r2SCAN": 0.0, "HSE06": 0.0}, "electron_barrier_shift_eV": {"r2SCAN": 0.0, "HSE06": 0.01}}, {"relaxed_in": "r2SCAN", "place": "the second atomic layer of NiSi", "sort": "in place of Si", "height_over_the_boundary_A": 1.1, "neighbours": "6 Ni at 2.35 to 2.64 Å", "replaces_atom": 103, "counts_as_the_interface": true, "energy_eV": {"r2SCAN": 0.0, "HSE06": -0.1}, "electron_barrier_shift_eV": {"r2SCAN": -0.06, "HSE06": -0.07}}, {"relaxed_in": "r2SCAN", "place": "the second atomic layer of NiSi", "sort": "in place of Si", "height_over_the_boundary_A": 1.3, "neighbours": "4 Ni at 2.42 to 2.46 Å and 4 Si at 2.63 to 2.73 Å", "replaces_atom": 101, "counts_as_the_interface": true, "energy_eV": {"r2SCAN": 0.02}, "electron_barrier_shift_eV": {"r2SCAN": 0.04}}, {"relaxed_in": "r2SCAN", "place": "the interior of NiSi", "sort": "in place of Si", "height_over_the_boundary_A": 8.0, "neighbours": "6 Ni at 2.36 to 2.50 Å and 1 Si at 2.65 Å", "replaces_atom": 134, "counts_as_the_interface": false, "energy_eV": {"r2SCAN": 0.26}}, {"relaxed_in": "r2SCAN", "place": "the interior of NiSi", "sort": "in place of Si", "height_over_the_boundary_A": 10.0, "neighbours": "6 Ni at 2.37 to 2.47 Å", "replaces_atom": 141, "counts_as_the_interface": false, "energy_eV": {"r2SCAN": 0.25, "HSE06": 0.26}}], "change_in_an_electrons_potential_energy": {"about": "In r²SCAN, with the dopant on that lowest site: the median over the other atoms in slices of 4 Å, against the deep atoms of Si.", "height_over_the_boundary_A": [-29, -26, -22, -18, -14, -10, -5, -2, 2, 6, 10, 14, 16], "eV": [0.0, 0.0, 0.0, 0.0, 0.0, 0.0, 0.0, 0.02, 0.07, 0.01, 0.0, 0.0, 0.0]}, "structures": {"about": "Cartesian positions in Å, both relaxed in r²SCAN. The doped one has the lowest site at the interface, and began from PET-MAD's relaxed structure. Atoms count from 1.", "cell": [[-7.6993, 0.0, 0.0], [-3.8496, -7.6993, 0.0], [0.0, 0.0, 59.5363]], "boundary_z": 36.39, "held_atoms": [1, 2, 9, 10, 17, 18, 25, 26, 33, 34, 35, 36, 37, 38, 39, 40, 161, 164, 165, 166, 169, 170, 171, 172, 173, 174, 175, 176], "clean": ["Si -7.377 -7.694 7.873", "Si -7.724 -5.769 9.159", "Si -1.946 -1.920 10.518", "Si -5.757 -7.696 11.877", "Si -7.681 -3.847 13.237", "Si -7.682 -1.923 14.598", "Si -5.757 -5.773 15.958", "Si -5.755 -3.849 17.320", "Si -11.227 -7.695 7.873", "Si -3.875 -5.770 9.158", "Si -5.796 -1.920 10.518", "Si -9.607 -7.695 11.877", "Si -3.832 -3.847 13.237", "Si -3.833 -1.923 14.598", "Si -9.607 -5.773 15.959", "Si -9.605 -3.849 17.320", "Si -3.527 -3.844 7.874", "Si -3.876 -1.919 9.159", "Si -9.645 -5.771 10.518", "Si -9.607 -3.846 11.877", "Si -7.681 -7.697 13.238", "Si -7.682 -5.772 14.598", "Si -1.907 -1.924 15.959", "Si -5.755 -7.698 17.319", "Si -7.377 -3.844 7.873", "Si -7.725 -1.919 9.159", "Si -5.795 -5.770 10.518", "Si -5.757 -3.846 11.877", "Si -11.531 -7.697 13.238", "Si -3.833 -5.772 14.598", "Si -5.757 -1.924 15.959", "Si -9.605 -7.698 17.319", "H -5.904 -7.695 7.668", "H -7.946 -7.692 6.501", "H -9.753 -7.694 7.671", "H -4.094 -7.695 6.500", "H -4.093 -3.845 6.500", "H -2.054 -3.844 7.674", "H -5.904 -3.844 7.670", "H -7.947 -3.843 6.502", "Si -11.530 -7.699 18.680", "Si -3.829 -5.776 20.042", "Si -5.753 -1.924 21.401", "Si -9.601 -7.703 22.767", "Si -3.828 -3.851 24.120", "Si -3.823 -1.931 25.486", "Si -9.600 -5.771 26.834", "Si -9.601 -3.866 28.220", "Si -7.690 -7.689 29.552", "Si -7.680 -7.699 18.680", "Si -7.679 -5.776 20.042", "Si -1.903 -1.926 21.402", "Si -5.751 -7.702 22.764", "Si -7.676 -3.851 24.122", "Si -7.679 -1.932 25.491", "Si -5.747 -5.774 26.849", "Si -5.742 -3.851 28.215", "Si -11.513 -7.702 29.552", "Si -7.680 -3.850 18.682", "Si -7.678 -1.925 20.040", "Si -5.753 -5.776 21.403", "Si -5.752 -3.849 22.760", "Si -11.527 -7.705 24.128", "Si -3.828 -5.774 25.480", "Si -5.748 -1.931 26.844", "Si -9.601 -7.695 28.184", "Si -3.824 -3.864 29.592", "Si -3.830 -3.850 18.681", "Si -3.828 -1.925 20.041", "Si -9.603 -5.778 21.404", "Si -9.601 -3.852 22.761", "Si -7.674 -7.702 24.127", "Si -7.671 -5.774 25.483", "Si -1.904 -1.935 26.858", "Si -5.752 -7.701 28.208", "Si -7.667 -3.858 29.573", "Si -7.673 -5.781 30.939", "Si -1.893 -1.842 32.259", "Si -1.921 -0.033 33.807", "Si -7.725 -3.847 34.862", "Si -7.108 -1.966 36.238", "Si -3.838 -5.808 30.947", "Si -5.738 -1.946 32.276", "Si -5.728 -0.011 33.618", "Si -3.830 -3.608 34.994", "Si -3.823 -1.906 30.912", "Si -9.602 -5.762 32.290", "Si -1.951 -3.760 33.565", "Si -3.908 -0.290 35.123", "Si -8.212 -5.750 36.138", "Si -7.661 -1.921 30.914", "Si -5.762 -5.854 32.329", "Si -5.729 -3.911 33.626", "Si -11.432 -7.674 35.041", "Si -10.569 -6.046 36.576", "Ni -6.897 -5.367 38.033", "Ni -3.077 -3.878 37.142", "Ni -7.942 -7.591 37.491", "Ni -8.204 -1.398 38.311", "Si -5.873 -1.203 38.273", "Si -8.507 -3.631 37.724", "Si -5.280 -4.060 37.338", "Si -2.670 -1.709 37.620", "Ni -2.820 -0.669 39.616", "Ni -10.648 -6.893 38.771", "Ni -4.331 -2.768 39.102", "Ni -8.155 -4.220 39.983", "Si -5.847 -4.345 39.821", "Si -8.397 -6.486 39.433", "Si -5.206 -6.786 38.836", "Si -2.708 -4.663 39.238", "Ni -2.733 -3.526 41.203", "Ni -6.566 -2.107 40.350", "Ni -4.191 -5.724 40.759", "Ni -8.012 -7.115 41.625", "Si -5.729 -7.259 41.431", "Si -4.363 -1.663 41.088", "Si -1.151 -1.999 40.525", "Si -10.225 -7.557 40.921", "Ni -6.477 -4.987 41.985", "Ni -7.895 -0.906 42.393", "Si -8.768 -4.878 42.161", "Si -6.260 -2.751 42.542", "Ni -4.678 -2.037 36.473", "Ni -10.320 -6.427 42.876", "Ni -4.034 -2.349 43.256", "Si -1.755 -2.447 43.057", "Si -4.245 -4.582 42.702", "Ni -6.358 -1.612 44.496", "Ni -2.521 -0.196 43.626", "Ni -7.794 -3.798 44.019", "Ni -3.928 -5.229 44.879", "Si -9.342 -5.340 44.708", "Si -4.144 -7.473 44.362", "Si -4.798 -0.085 43.807", "Si -6.154 -5.657 44.156", "Ni -6.238 -4.529 46.114", "Ni -2.401 -3.083 45.249", "Ni -7.674 -6.712 45.652", "Ni -7.664 -0.444 46.541", "Si -5.388 -0.549 46.372", "Si -7.871 -2.681 45.988", "Si -4.686 -2.970 45.441", "Si -2.190 -0.852 45.811", "Ni -6.103 -7.425 47.774", "Ni -9.992 -5.993 46.878", "Ni -3.708 -1.890 47.295", "Ni -7.546 -3.368 48.157", "Si -5.256 -3.448 47.947", "Si -7.769 -5.586 47.597", "Si -4.566 -5.883 47.070", "Si -2.070 -3.748 47.424", "Ni -2.148 -2.631 49.382", "Ni -6.016 -1.234 48.583", "Ni -3.585 -4.796 48.889", "Ni -7.429 -6.209 49.739", "Si -5.136 -6.325 49.672", "Si -3.794 -0.761 49.282", "Si -0.596 -1.090 48.730", "Si -9.651 -6.663 49.068", "Ni -9.743 -5.500 51.006", "Ni -5.883 -4.088 50.078", "Ni -11.156 -7.694 50.548", "Ni -3.463 -1.415 51.402", "Si -1.179 -1.526 51.226", "Si -3.678 -3.651 50.865", "Si -8.166 -3.949 50.406", "Si -5.636 -1.890 50.810", "Ni -5.782 -0.709 52.641", "Ni -5.796 -6.973 51.775", "Ni -7.215 -2.888 52.171", "Ni -3.351 -4.323 53.036", "Si -8.767 -4.435 52.861", "Si -3.566 -6.560 52.499", "Si -8.080 -6.862 51.951", "Si -5.581 -4.737 52.312"], "doped": ["Si -7.377 -7.694 7.831", "Si -7.724 -5.769 9.117", "Si -1.946 -1.919 10.477", "Si -5.758 -7.693 11.837", "Si -7.683 -3.843 13.197", "Si -7.684 -1.919 14.559", "Si -5.759 -5.767 15.920", "Si -5.758 -3.843 17.283", "Si -11.227 -7.695 7.831", "Si -3.875 -5.770 9.116", "Si -5.796 -1.919 10.477", "Si -9.607 -7.693 11.837", "Si -3.833 -3.843 13.198", "Si -3.835 -1.919 14.559", "Si -9.609 -5.767 15.921", "Si -9.608 -3.843 17.283", "Si -3.527 -3.844 7.832", "Si -3.876 -1.919 9.117", "Si -9.645 -5.769 10.476", "Si -9.608 -3.844 11.836", "Si -7.682 -7.693 13.198", "Si -7.684 -5.768 14.559", "Si -1.909 -1.918 15.921", "Si -5.758 -7.692 17.281", "Si -7.377 -3.844 7.832", "Si -7.725 -1.919 9.117", "Si -5.795 -5.769 10.477", "Si -5.758 -3.844 11.836", "Si -11.532 -7.693 13.198", "Si -3.835 -5.768 14.559", "Si -5.759 -1.918 15.921", "Si -9.608 -7.692 17.282", "H -5.904 -7.695 7.627", "H -7.946 -7.692 6.459", "H -9.753 -7.694 7.629", "H -4.094 -7.695 6.458", "H -4.093 -3.845 6.459", "H -2.054 -3.844 7.632", "H -5.904 -3.844 7.628", "H -7.947 -3.843 6.460", "Si -11.533 -7.691 18.643", "Si -3.833 -5.768 20.006", "Si -5.757 -1.914 21.366", "Si -9.606 -7.693 22.734", "Si -3.832 -3.840 24.085", "Si -3.828 -1.920 25.453", "Si -9.605 -5.758 26.801", "Si -9.606 -3.855 28.191", "Si -7.695 -7.676 29.519", "Si -7.683 -7.692 18.643", "Si -7.682 -5.768 20.006", "Si -1.907 -1.916 21.366", "Si -5.756 -7.692 22.730", "Si -7.681 -3.839 24.087", "Si -7.685 -1.921 25.458", "Si -5.753 -5.759 26.816", "Si -5.749 -3.837 28.187", "Si -11.520 -7.689 29.515", "Si -7.683 -3.843 18.645", "Si -7.682 -1.916 20.004", "Si -5.757 -5.767 21.368", "Si -5.757 -3.839 22.725", "Si -11.533 -7.694 24.095", "Si -3.833 -5.762 25.447", "Si -5.754 -1.921 26.811", "Si -9.606 -7.683 28.150", "Si -3.829 -3.851 29.564", "Si -3.833 -3.843 18.645", "Si -3.832 -1.916 20.005", "Si -9.607 -5.769 21.369", "Si -9.606 -3.842 22.726", "Si -7.678 -7.692 24.094", "Si -7.676 -5.761 25.449", "Si -1.910 -1.924 26.826", "Si -5.759 -7.687 28.173", "Si -7.674 -3.846 29.548", "Si -7.678 -5.771 30.911", "Si -1.898 -1.820 32.238", "Si -1.928 -0.015 33.805", "Si -7.720 -3.834 34.819", "Si -7.104 -1.984 36.203", "Si -3.844 -5.799 30.915", "Si -5.744 -1.923 32.236", "Si -5.728 0.001 33.592", "Si -3.840 -3.538 34.936", "Si -3.824 -1.890 30.881", "Si -9.610 -5.753 32.260", "Si -1.952 -3.749 33.530", "Si -3.930 -0.285 35.117", "Si -8.193 -5.674 36.181", "Si -7.671 -1.902 30.882", "Si -5.764 -5.851 32.301", "Si -5.731 -3.895 33.572", "Si -11.423 -7.687 35.026", "Si -10.570 -6.101 36.607", "Ni -6.935 -5.435 38.100", "Ni -2.969 -3.892 37.064", "Ni -8.103 -7.555 37.467", "Ni -8.224 -1.404 38.293", "Si -5.892 -1.279 38.246", "Si -8.472 -3.646 37.774", "Ga -5.268 -4.239 37.156", "Si -2.722 -1.694 37.623", "Ni -2.826 -0.629 39.589", "Ni -10.629 -6.921 38.777", "Ni -4.312 -2.770 39.114", "Ni -8.160 -4.220 40.000", "Si -5.847 -4.341 39.795", "Si -8.414 -6.495 39.472", "Si -5.183 -6.776 38.835", "Si -2.727 -4.648 39.208", "Ni -2.729 -3.537 41.205", "Ni -6.577 -2.101 40.339", "Ni -4.185 -5.717 40.756", "Ni -8.007 -7.132 41.646", "Si -5.725 -7.255 41.432", "Si -4.351 -1.671 41.069", "Si -1.171 -1.990 40.512", "Si -10.226 -7.560 40.934", "Ni -6.470 -4.987 41.982", "Ni -7.895 -0.913 42.390", "Si -8.763 -4.885 42.164", "Si -6.263 -2.754 42.529", "Ni -4.642 -2.030 36.442", "Ni -10.322 -6.428 42.882", "Ni -4.037 -2.350 43.245", "Si -1.757 -2.454 43.051", "Si -4.246 -4.586 42.703", "Ni -6.355 -1.623 44.493", "Ni -2.520 -0.206 43.631", "Ni -7.790 -3.800 44.015", "Ni -3.926 -5.238 44.880", "Si -9.340 -5.339 44.710", "Si -4.144 -7.483 44.361", "Si -4.800 -0.089 43.815", "Si -6.153 -5.663 44.151", "Ni -6.236 -4.534 46.110", "Ni -2.403 -3.084 45.248", "Ni -7.672 -6.714 45.650", "Ni -7.662 -0.449 46.542", "Si -5.386 -0.555 46.369", "Si -7.870 -2.686 45.986", "Si -4.683 -2.978 45.436", "Si -2.188 -0.857 45.814", "Ni -6.103 -7.427 47.773", "Ni -9.988 -5.999 46.880", "Ni -3.707 -1.898 47.296", "Ni -7.547 -3.370 48.156", "Si -5.257 -3.452 47.946", "Si -7.765 -5.589 47.597", "Si -4.564 -5.887 47.070", "Si -2.068 -3.752 47.423", "Ni -2.146 -2.635 49.383", "Ni -6.015 -1.236 48.580", "Ni -3.586 -4.797 48.889", "Ni -7.428 -6.212 49.741", "Si -5.136 -6.326 49.671", "Si -3.793 -0.764 49.280", "Si -0.595 -1.091 48.730", "Si -9.648 -6.665 49.069", "Ni -9.743 -5.500 51.006", "Ni -5.884 -4.090 50.079", "Ni -11.156 -7.695 50.548", "Ni -3.463 -1.415 51.402", "Si -1.179 -1.526 51.226", "Si -3.678 -3.651 50.865", "Si -8.165 -3.950 50.406", "Si -5.636 -1.889 50.809", "Ni -5.782 -0.709 52.641", "Ni -5.796 -6.973 51.775", "Ni -7.215 -2.888 52.171", "Ni -3.351 -4.323 53.036", "Si -8.767 -4.435 52.861", "Si -3.566 -6.560 52.499", "Si -8.080 -6.862 51.951", "Si -5.581 -4.737 52.312"]}, "notes_on_the_results": {"warnings": ["HSE06 puts another of the sites 0.10 eV under r²SCAN's lowest, which the main values keep.", "On some of the other sites r²SCAN's Fermi level reaches a band edge, which limits their shifts."]}, "run_times": ["r²SCAN relaxation in our DFT code, 34 runs (176 to 177 atoms): 235 to 674 s each on 16 vCPUs (AMD EPYC).", "search of the dopant's sites with the learned potential PET-MAD (176 atoms): 647 s on 16 vCPUs (AMD EPYC).", "r²SCAN single point in our DFT code, 27 runs (2 to 176 atoms): 3 to 784 s each on 16 vCPUs (AMD EPYC, Intel Xeon).", "HSE06 single point in our DFT code, 6 runs (176 atoms): 545 to 1,401 s each on 60 vCPUs (AMD EPYC, Intel Xeon).", "HSE06 single point in our DFT code, 6 runs (176 atoms): 445 to 542 s each on 32 vCPUs (AMD EPYC).", "run in our DFT code that needed a larger machine, 4 runs (528 atoms): 556 to 1,028 s each on 32 vCPUs (AMD EPYC).", "r²SCAN relaxation in our DFT code, 4 runs (528 atoms): 501 to 2,456 s each on 60 vCPUs (AMD EPYC, Intel Xeon).", "r²SCAN single point in our DFT code, 4 runs (528 atoms): 433 to 977 s each on 60 vCPUs (AMD EPYC, Intel Xeon).", "r²SCAN band edges of a bulk crystal in our DFT code, 2 runs (2 atoms): 5 s each on 16 vCPUs (AMD EPYC).", "HSE06 band edges of a bulk crystal in our DFT code (2 atoms): 7 s on 16 vCPUs (AMD EPYC)."]}